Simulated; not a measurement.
{"formula": "CsNaPtAs2", "space_group": "Cmcm", "property": "band gap", "method": {"name": "HSE06, without phonons or spin–orbit coupling, but for the values that name the coupling", "program": "dft", "known_error": "In our tests on nine compounds of Pd, Pt or Ir without moments, none an oxide, fluoride or chloride, HSE06 missed the measured gap by 0.3 eV on average, either way."}, "notes": ["The change that spin–orbit coupling makes to the gap is from HSE06 made self-consistent with it.", "Coordinates of k are in the reciprocal axes of the conventional cell."], "values": {"band_gap_eV": 0.95, "gap_type": "indirect", "valence_top_at": "zone-boundary point k = (0, 1, 0)", "conduction_bottom_at": "Γ", "least_direct_gap_eV": 1.18, "least_direct_gap_at": "Γ", "band_gap_with_spin_orbit_eV": 0.91, "least_direct_gap_with_spin_orbit_eV": 1.15}, "structure": {"cell": {"a": 6.822, "b": 12.778, "c": 6.104}, "sites": [["Cs", "4c", 0, 0.4012, 0.25], ["Na", "4c", 0, 0.8003, 0.25], ["Pt", "4a", 0, 0, 0], ["As", "8g", 0.177, 0.1237, 0.25]], "relaxed_in": "r²SCAN+rVV10", "starting_structure": "a calculated one, made by putting other elements into a structure from the Materials Project or the Crystallography Open Database and relaxing it with the learned potential PET-OMat"}, "ground_state": {"method": "r²SCAN+rVV10", "program": "dft", "energy_above_hull_meV_per_atom": 38, "band_gap_eV": 0.44, "band_gap_with_spin_orbit_eV": 0.47, "magnetic_order": "none"}, "run_times": {"this_property": ["HSE06 single point with band energies, 2 runs (10 atoms): 19 s (3×3×3 k-mesh, bands at 2 k-points) and 22 s (64 k-points, bands at 1 k-point) on 16 vCPUs (Intel Xeon).", "HSE06+SOC single point with band energies (10 atoms, 3×3×3 k-mesh, bands at 2 k-points): 82 s on 32 vCPUs (Intel Xeon).", "Together these used 55 vCPU-minutes."]}}